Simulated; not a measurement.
{"formula": "Fe2VBr8", "space_group": "C2/m", "property": "effective masses", "method": {"name": "r²SCAN+U+rVV10 without spin–orbit coupling or phonons, as the bare bands' conductivity masses, averaged over each edge's carriers at 300 K", "program": "The DFT code and BoltzTraP2 26.3.1"}, "notes": ["A carrier's mass is the harmonic mean over directions.", "The distance to the next band is the least at one k-point, among the states within 0.1 eV of the edge.", "The moments are held in their order, which a real crystal may have lost at 300 K. Another order, even of nearly the same energy, can halve or double a heavy mass.", "Values are capped at 50 mₑ. A heavier mass is only rough, and the interpolation's noise can make it far too light.", "These masses can depend strongly on the U, and with the same U two codes differed by a quarter in one of our tests. Real carriers in such a crystal may hop as small polarons, which are left out.", "The remaining notes are on the crystal's structure and ground state.", "In our tests on five chlorides and bromides, the gap in r²SCAN with a U was up to 1.5 eV too narrow.", "r²SCAN+U+rVV10 can choose the wrong magnetic order, or give one to a crystal that really has none."], "caution": "Some of these results are doubtful; see the notes after them.", "values": {"electron_mass_mₑ": 15, "electron_masses_by_direction_mₑ": {"along c": 5.2, "along b": "over 50", "normal to the bc plane": "over 50"}, "electron_density_of_states_mass_mₑ": 10, "effective_density_of_conduction_states_at_300_K_per_cm3": 8.5e+20, "distance_to_the_next_conduction_band_of_its_spin_eV": 0.02, "hole_mass_mₑ": 5.6, "hole_masses_by_direction_mₑ": {"along c": 2.3, "along b": 9.3, "normal to the bc plane": "over 50"}, "hole_density_of_states_mass_mₑ": 5.1, "effective_density_of_valence_states_at_300_K_per_cm3": 2.9e+20, "distance_to_the_next_valence_band_of_its_spin_eV": 0.21}, "structure": {"cell": {"a": 13.254, "b": 7.861, "c": 6.216, "beta": 91.97}, "sites": [["Fe", "4i", 0.1686, 0, 0.6236], ["V", "2a", 0, 0, 0], ["Br", "4i", 0.1678, 0, 0.2396], ["Br", "4i", 0.3363, 0, 0.7306], ["Br", "8j", 0.0794, 0.2367, 0.7635]], "relaxed_in": "r²SCAN+U+rVV10 (U = 2.5 eV on Fe and 1 eV on V)", "starting_structure": "a calculated one from the Alexandria database"}, "ground_state": {"method": "r²SCAN+U+rVV10", "program": "dft", "energy_above_hull_meV_per_atom": 73, "magnetic_order": "antiferromagnetic"}, "notes_on_the_results": {"notes": ["Electrons: 5.19 mₑ along c, 150 along b and 680 normal to the bc plane, with a harmonic mean of 14.9. Their density-of-states mass, with all bands and valleys, is 10.5 mₑ. At the edge's own wavevector, the next band of its spin lies 0.09 eV higher. Among the states within 0.1 eV of the edge, that vertical distance falls to about 0.02 eV.", "Holes: 2.32 mₑ along c, 9.33 along b and 9200 normal to the bc plane, with a harmonic mean of 5.58. Their density-of-states mass, with all bands and valleys, is 5.12 mₑ. At the edge's own wavevector, the next band of its spin lies 0.36 eV lower. Among the states within 0.1 eV of the edge, that vertical distance falls to about 0.21 eV.", "The gap of these bands, 1.11 eV, is well under HSE06's, 1.97, but HSE06 can overstate the gaps of such compounds, so either may be the nearer.", "The magnetic cell is twice as large as the crystal's primitive cell. That folds the bands, so the next band can be the same one, brought from another wavevector.", "The remaining notes are on the crystal's structure and ground state.", "The crystal's relaxation moved far from the starting structure."], "on_the_method": {"known_error": "We have no test on magnets or on bands as narrow as its electrons' and holes', whose masses depend strongly on the functional and the U, and whose real carriers often hop as small polarons."}}, "run_times": {"this_property": ["r²SCAN+U+rVV10 single point with band energies, 5 runs (22 atoms, 72 k-points, spin-polarised): from 26 s (bands at 1 k-point) to 3.4 min (bands at 320 k-points) on 16 vCPUs (Intel Xeon), summing to 9.2 min.", "BoltzTraP2, band interpolation and Boltzmann transport (22 atoms, 26 bands, 185 irreducible k-points): 5 s on 4 vCPUs (AMD EPYC).", "Together these used 2.5 vCPU-hours."]}}